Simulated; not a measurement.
{"material": "amorphous Zr₀.₇Zn₀.₃O₁.₂₄N₀.₃₁ on 4H-SiC", "family": "amorphous insulators on GaN and silicon carbide", "design": {"channel": "4H-SiC", "host": "Zr", "guest": "Zn", "share": 0.3, "nitrogen": 0.2}, "what": "one periodic stack of amorphous Zr₀.₇Zn₀.₃O₁.₂₄N₀.₃₁ and 4H-SiC(0001), with two interfaces", "formula": "Zn12Zr28C120H24N14O59Si120", "method": "Quenched from the melt with the learned potential PET-MAD, and partly relaxed in r²SCAN with the channel's inner planes held. The barriers use this stack's line-up, HSE06 edges for the channel, and dielectric-dependent PBE0 edges for the vibrating glass. The channel is two mirrored halves, whose backs are capped with hydrogen and face each other across a gap.", "check_against_measurements": {"summary": "Barriers for holes were compared with 18 photoemission values from three groups, mostly of simple oxides on GaN. A change of insulator within one group's values was 0.63 eV off, against 1.03 eV for predicting no change, but among the metal oxides alone it was hardly better than predicting no change. Barriers for electrons failed the same check (1.6 eV off, no better than no change), and oxynitrides, the interface's own dipole and the other properties are unchecked.", "properties": {"barrier for holes": {"bar": "missed, with an error in a change of 0.63 eV, where 0.5 was allowed and predicting no change gives 1.03", "least_change_taken_as_resolved": "0.65 eV"}}, "failed": {"barrier for electrons": "an error in a change of 1.63 eV, against a bar of 0.50 and 1.60 for predicting no change"}}, "known_limit": "Against 12 measured cases on GaN and SiC, ten of this method's conduction edges were within about 0.8 eV, as often high as low. MgO's was about 3 eV too low, and that of an oxide of Al and Ti 1.5 eV too high. So a change in the barrier for electrons between insulators was no better than predicting none.", "caveats": ["By our own rule, a cell is partly crystallised if its cations' strongest Bragg peak is over half a perfect crystal's. Glassy ones have 0.15 to 0.4 of it, and some lie between.", "The hybrid's gaps of these glasses can miss those of real films by about 2 eV either way. Silica's is 9.9 eV against a measured 8.9 (Afanas'ev and Stesmans, 2000), and MgO's barriers on GaN are 2.3 eV for holes and 0.1 for electrons, against a measured 1.2 and 2.8 (Supardan and colleagues, 2019)."], "quench_ps": 13.8, "partly_crystallised": false, "strongest_bragg_peak_of_the_cations": 0.463, "barriers_ev": {"electrons": -0.141, "holes": 1.156}, "r2scan_gap_at_one_k_point_ev": 2.07, "largest_force_left_ev_angstrom": 0.075, "structure_from_learned_potential": {"lattice_angstrom": [[9.228, 5.328, 0.0], [-9.228, 5.328, 0.0], [0.0, 0.0, 43.705]], "sites_fractional": [["Si", 0.0022, 0.5021, 0.6279], ["Si", 0.1672, 0.8345, 0.627], ["Si", 0.0006, 0.0027, 0.6261], ["Si", 0.1663, 0.3349, 0.628], ["Si", 0.3341, 0.667, 0.6268], ["Si", 0.3285, 0.1658, 0.6262], ["Si", 0.4975, 0.4991, 0.6272], ["Si", 0.6674, 0.8363, 0.6281], ["Si", 0.5006, 0.0037, 0.6258], ["Si", 0.6687, 0.3371, 0.626], ["Si", 0.8336, 0.6713, 0.6282], ["Si", 0.8337, 0.1694, 0.6272], ["C", 0.1664, 0.6675, 0.6129], ["C", 0.3326, 0.0011, 0.6125], ["C", 0.1658, 0.1693, 0.6123], ["C", 0.3323, 0.4994, 0.6125], ["C", 0.5011, 0.8362, 0.6128], ["C", 0.499, 0.3329, 0.613], ["C", 0.666, 0.6679, 0.6135], ["C", 0.833, 0.0023, 0.6129], ["C", 0.6683, 0.17, 0.6123], ["C", 0.8359, 0.5046, 0.6136], ["C", 0.0003, 0.8347, 0.6128], ["C", 0.0001, 0.3353, 0.6134], ["Si", 0.1663, 0.6665, 0.5696], ["Si", 0.333, 0.9999, 0.5692], ["Si", 0.1665, 0.1674, 0.5693], ["Si", 0.333, 0.4996, 0.5695], ["Si", 0.5004, 0.8337, 0.5695], ["Si", 0.4996, 0.3332, 0.5695], ["Si", 0.6665, 0.667, 0.5699], ["Si", 0.8329, 0.0003, 0.5695], ["Si", 0.6672, 0.1672, 0.5692], ["Si", 0.8341, 0.5012, 0.5697], ["Si", 0.9998, 0.8331, 0.5695], ["Si", 0.0001, 0.3338, 0.5697], ["C", 0.1667, 0.5, 0.5551], ["C", 0.3333, 0.8333, 0.5551], ["C", 0.1667, 1.0, 0.5551], ["C", 0.3333, 0.3333, 0.5551], ["C", 0.5, 0.6667, 0.5551], ["C", 0.5, 0.1667, 0.5551], ["C", 0.6667, 0.5, 0.5551], ["C", 0.8333, 0.8333, 0.5551], ["C", 0.6667, 1.0, 0.5551], ["C", 0.8333, 0.3333, 0.5551], ["C", 0.0, 0.6667, 0.5551], ["C", 0.0, 0.1667, 0.5551], ["Si", 0.1667, 0.5, 0.5118], ["Si", 0.3333, 0.8333, 0.5118], ["Si", 0.1667, 1.0, 0.5118], ["Si", 0.3333, 0.3333, 0.5118], ["Si", 0.5, 0.6667, 0.5118], ["Si", 0.5, 0.1667, 0.5118], ["Si", 0.6667, 0.5, 0.5118], ["Si", 0.8333, 0.8333, 0.5118], ["Si", 0.6667, 1.0, 0.5118], ["Si", 0.8333, 0.3333, 0.5118], ["Si", 0.0, 0.6667, 0.5118], ["Si", 0.0, 0.1667, 0.5118], ["C", 0.1667, 0.6667, 0.4974], ["C", 0.3333, 0.0, 0.4974], ["C", 0.1667, 0.1667, 0.4974], ["C", 0.3333, 0.5, 0.4974], ["C", 0.5, 0.8333, 0.4974], ["C", 0.5, 0.3333, 0.4974], ["C", 0.6667, 0.6667, 0.4974], ["C", 0.8333, 0.0, 0.4974], ["C", 0.6667, 0.1667, 0.4974], ["C", 0.8333, 0.5, 0.4974], ["C", 0.0, 0.8333, 0.4974], ["C", 0.0, 0.3333, 0.4974], ["Si", 0.1667, 0.6667, 0.4542], ["Si", 0.3333, 0.0, 0.4542], ["Si", 0.1667, 0.1667, 0.4542], ["Si", 0.3333, 0.5, 0.4542], ["Si", 0.5, 0.8333, 0.4542], ["Si", 0.5, 0.3333, 0.4542], ["Si", 0.6667, 0.6667, 0.4542], ["Si", 0.8333, 0.0, 0.4542], ["Si", 0.6667, 0.1667, 0.4542], ["Si", 0.8333, 0.5, 0.4542], ["Si", 0.0, 0.8333, 0.4542], ["Si", 0.0, 0.3333, 0.4542], ["C", 1.0, 0.5, 0.4399], ["C", 0.1667, 0.8333, 0.4399], ["C", 0.0, 0.0, 0.4399], ["C", 0.1667, 0.3333, 0.4399], ["C", 0.3333, 0.6667, 0.4399], ["C", 0.3333, 0.1667, 0.4399], ["C", 0.5, 0.5, 0.4399], ["C", 0.6667, 0.8333, 0.4399], ["C", 0.5, 1.0, 0.4399], ["C", 0.6667, 0.3333, 0.4399], ["C", 0.8333, 0.6667, 0.4399], ["C", 0.8333, 0.1667, 0.4399], ["Si", 1.0, 0.5, 0.3966], ["Si", 0.1667, 0.8333, 0.3966], ["Si", 0.0, 0.0, 0.3966], ["Si", 0.1667, 0.3333, 0.3966], ["Si", 0.3333, 0.6667, 0.3966], ["Si", 0.3333, 0.1667, 0.3966], ["Si", 0.5, 0.5, 0.3966], ["Si", 0.6667, 0.8333, 0.3966], ["Si", 0.5, 1.0, 0.3966], ["Si", 0.6667, 0.3333, 0.3966], ["Si", 0.8333, 0.6667, 0.3966], ["Si", 0.8333, 0.1667, 0.3966], ["C", 0.1667, 0.6667, 0.3822], ["C", 0.3333, 0.0, 0.3822], ["C", 0.1667, 0.1667, 0.3822], ["C", 0.3333, 0.5, 0.3822], ["C", 0.5, 0.8333, 0.3822], ["C", 0.5, 0.3333, 0.3822], ["C", 0.6667, 0.6667, 0.3822], ["C", 0.8333, 0.0, 0.3822], ["C", 0.6667, 0.1667, 0.3822], ["C", 0.8333, 0.5, 0.3822], ["C", 0.0, 0.8333, 0.3822], ["C", 0.0, 0.3333, 0.3822], ["H", 0.1667, 0.6667, 0.3577], ["H", 0.3333, 0.0, 0.3577], ["H", 0.1667, 0.1667, 0.3577], ["H", 0.3333, 0.5, 0.3577], ["H", 0.5, 0.8333, 0.3577], ["H", 0.5, 0.3333, 0.3577], ["H", 0.6667, 0.6667, 0.3577], ["H", 0.8333, 0.0, 0.3577], ["H", 0.6667, 0.1667, 0.3577], ["H", 0.8333, 0.5, 0.3577], ["H", 0.0, 0.8333, 0.3577], ["H", 0.0, 0.3333, 0.3577], ["Si", 0.0018, 0.5042, 0.0], ["Si", 0.1684, 0.8371, 0.0008], ["Si", 0.0039, 0.0043, 0.9989], ["Si", 0.1698, 0.3384, 0.9981], ["Si", 0.3358, 0.6717, 0.999], ["Si", 0.3381, 0.1714, 0.9986], ["Si", 0.5062, 0.5067, 0.9983], ["Si", 0.6704, 0.8393, 0.9997], ["Si", 0.5034, 0.0063, 0.9996], ["Si", 0.6696, 0.3398, 0.9988], ["Si", 0.8382, 0.6733, 0.0001], ["Si", 0.8392, 0.1702, 0.9976], ["C", 0.169, 0.6701, 0.0145], ["C", 0.3367, 0.0045, 0.0141], ["C", 0.1703, 0.1707, 0.0129], ["C", 0.3377, 0.5046, 0.0129], ["C", 0.5025, 0.8387, 0.0137], ["C", 0.5032, 0.3386, 0.0134], ["C", 0.6703, 0.6719, 0.014], ["C", 0.8374, 0.0043, 0.0136], ["C", 0.6716, 0.172, 0.0124], ["C", 0.8349, 0.5042, 0.0138], ["C", 0.0028, 0.8385, 0.0142], ["C", 0.0021, 0.3363, 0.0136], ["Si", 0.1672, 0.667, 0.0576], ["Si", 0.3341, 0.0009, 0.0575], ["Si", 0.1673, 0.1674, 0.0568], ["Si", 0.3341, 0.5006, 0.0568], ["Si", 0.5002, 0.8342, 0.0573], ["Si", 0.5004, 0.3344, 0.0571], ["Si", 0.667, 0.6674, 0.0573], ["Si", 0.8342, 0.0009, 0.0572], ["Si", 0.6678, 0.1677, 0.0569], ["Si", 0.8333, 0.5004, 0.0574], ["Si", 0.0002, 0.8344, 0.0576], ["Si", 0.0002, 0.3334, 0.057], ["C", 0.1667, 0.5, 0.0719], ["C", 0.3333, 0.8333, 0.0719], ["C", 0.1667, 1.0, 0.0719], ["C", 0.3333, 0.3333, 0.0719], ["C", 0.5, 0.6667, 0.0719], ["C", 0.5, 0.1667, 0.0719], ["C", 0.6667, 0.5, 0.0719], ["C", 0.8333, 0.8333, 0.0719], ["C", 0.6667, 1.0, 0.0719], ["C", 0.8333, 0.3333, 0.0719], ["C", 0.0, 0.6667, 0.0719], ["C", 0.0, 0.1667, 0.0719], ["Si", 0.1667, 0.5, 0.1152], ["Si", 0.3333, 0.8333, 0.1152], ["Si", 0.1667, 1.0, 0.1152], ["Si", 0.3333, 0.3333, 0.1152], ["Si", 0.5, 0.6667, 0.1152], ["Si", 0.5, 0.1667, 0.1152], ["Si", 0.6667, 0.5, 0.1152], ["Si", 0.8333, 0.8333, 0.1152], ["Si", 0.6667, 1.0, 0.1152], ["Si", 0.8333, 0.3333, 0.1152], ["Si", 0.0, 0.6667, 0.1152], ["Si", 0.0, 0.1667, 0.1152], ["C", 0.1667, 0.6667, 0.1296], ["C", 0.3333, 0.0, 0.1296], ["C", 0.1667, 0.1667, 0.1296], ["C", 0.3333, 0.5, 0.1296], ["C", 0.5, 0.8333, 0.1296], ["C", 0.5, 0.3333, 0.1296], ["C", 0.6667, 0.6667, 0.1296], ["C", 0.8333, 0.0, 0.1296], ["C", 0.6667, 0.1667, 0.1296], ["C", 0.8333, 0.5, 0.1296], ["C", 0.0, 0.8333, 0.1296], ["C", 0.0, 0.3333, 0.1296], ["Si", 0.1667, 0.6667, 0.1728], ["Si", 0.3333, 0.0, 0.1728], ["Si", 0.1667, 0.1667, 0.1728], ["Si", 0.3333, 0.5, 0.1728], ["Si", 0.5, 0.8333, 0.1728], ["Si", 0.5, 0.3333, 0.1728], ["Si", 0.6667, 0.6667, 0.1728], ["Si", 0.8333, 0.0, 0.1728], ["Si", 0.6667, 0.1667, 0.1728], ["Si", 0.8333, 0.5, 0.1728], ["Si", 0.0, 0.8333, 0.1728], ["Si", 0.0, 0.3333, 0.1728], ["C", 1.0, 0.5, 0.1871], ["C", 0.1667, 0.8333, 0.1871], ["C", 0.0, 0.0, 0.1871], ["C", 0.1667, 0.3333, 0.1871], ["C", 0.3333, 0.6667, 0.1871], ["C", 0.3333, 0.1667, 0.1871], ["C", 0.5, 0.5, 0.1871], ["C", 0.6667, 0.8333, 0.1871], ["C", 0.5, 1.0, 0.1871], ["C", 0.6667, 0.3333, 0.1871], ["C", 0.8333, 0.6667, 0.1871], ["C", 0.8333, 0.1667, 0.1871], ["Si", 1.0, 0.5, 0.2304], ["Si", 0.1667, 0.8333, 0.2304], ["Si", 0.0, 0.0, 0.2304], ["Si", 0.1667, 0.3333, 0.2304], ["Si", 0.3333, 0.6667, 0.2304], ["Si", 0.3333, 0.1667, 0.2304], ["Si", 0.5, 0.5, 0.2304], ["Si", 0.6667, 0.8333, 0.2304], ["Si", 0.5, 1.0, 0.2304], ["Si", 0.6667, 0.3333, 0.2304], ["Si", 0.8333, 0.6667, 0.2304], ["Si", 0.8333, 0.1667, 0.2304], ["C", 0.1667, 0.6667, 0.2449], ["C", 0.3333, 0.0, 0.2449], ["C", 0.1667, 0.1667, 0.2449], ["C", 0.3333, 0.5, 0.2449], ["C", 0.5, 0.8333, 0.2449], ["C", 0.5, 0.3333, 0.2449], ["C", 0.6667, 0.6667, 0.2449], ["C", 0.8333, 0.0, 0.2449], ["C", 0.6667, 0.1667, 0.2449], ["C", 0.8333, 0.5, 0.2449], ["C", 0.0, 0.8333, 0.2449], ["C", 0.0, 0.3333, 0.2449], ["H", 0.1667, 0.6667, 0.2694], ["H", 0.3333, 0.0, 0.2694], ["H", 0.1667, 0.1667, 0.2694], ["H", 0.3333, 0.5, 0.2694], ["H", 0.5, 0.8333, 0.2694], ["H", 0.5, 0.3333, 0.2694], ["H", 0.6667, 0.6667, 0.2694], ["H", 0.8333, 0.0, 0.2694], ["H", 0.6667, 0.1667, 0.2694], ["H", 0.8333, 0.5, 0.2694], ["H", 0.0, 0.8333, 0.2694], ["H", 0.0, 0.3333, 0.2694], ["O", 0.3422, 0.5281, 0.9034], ["O", 0.7248, 0.2365, 0.7862], ["O", 0.8308, 0.1719, 0.6655], ["Zr", 0.5169, 0.6891, 0.9317], ["O", 0.0387, 0.5449, 0.8537], ["O", 0.0118, 0.3398, 0.9045], ["O", 0.3553, 0.1723, 0.9613], ["Zr", 0.8255, 0.4893, 0.6973], ["N", 0.8447, 0.3415, 0.7236], ["O", 0.5449, 0.5491, 0.8402], ["O", 0.5266, 0.362, 0.906], ["O", 0.5757, 0.0821, 0.7278], ["Zr", 0.0743, 0.7807, 0.7548], ["O", 0.6718, 0.4687, 0.7274], ["O", 0.1716, 0.8408, 0.9633], ["O", 0.4438, 0.0953, 0.7787], ["O", 0.8348, 0.6785, 0.6664], ["N", 0.3371, 0.6662, 0.6654], ["O", 0.4883, 0.4939, 0.6647], ["Zr", 0.601, 0.5733, 0.7571], ["O", 0.0036, 0.0066, 0.9606], ["Zr", 0.3772, 0.3825, 0.88], ["Zr", 0.4216, 0.9063, 0.8678], ["O", 0.5124, 0.0237, 0.6636], ["N", 0.3564, 0.015, 0.9016], ["Zr", 0.9211, 0.9036, 0.8173], ["Zn", 0.3975, 0.3742, 0.8094], ["O", 0.854, 0.0133, 0.9067], ["O", 0.7316, 0.7125, 0.7915], ["Zn", 0.2337, 0.5661, 0.8672], ["Zn", 0.763, 0.9503, 0.7575], ["O", 0.1951, 0.6859, 0.904], ["Zr", 0.7373, 0.0805, 0.8125], ["O", 0.5278, 0.5256, 0.9603], ["Zn", 0.5032, 0.189, 0.6838], ["O", 0.0056, 0.511, 0.9626], ["Zr", 0.0026, 0.3065, 0.7002], ["O", 0.0679, 0.0685, 0.8421], ["Zn", 0.0138, 0.6794, 0.8892], ["O", 0.4703, 0.8113, 0.7171], ["O", 0.2404, 0.3968, 0.8472], ["Zr", 0.7295, 0.5525, 0.8234], ["Zr", 0.2378, 0.4386, 0.758], ["O", 0.5015, 0.0139, 0.9606], ["Zr", 0.1868, 0.0216, 0.8768], ["O", 0.9516, 0.6028, 0.7841], ["Zr", 0.4968, 0.6601, 0.692], ["O", 0.8944, 0.2331, 0.8411], ["O", 0.3189, 0.16, 0.6641], ["Zr", 0.4335, 0.9156, 0.7582], ["O", 0.9945, 0.6662, 0.715], ["O", 0.8456, 0.1604, 0.9598], ["O", 0.2035, 0.2039, 0.8989], ["Zn", 0.321, 0.3154, 0.6977], ["O", 0.1567, 0.3279, 0.6655], ["O", 0.6831, 0.1955, 0.9052], ["O", 0.9253, 0.7211, 0.8362], ["Zr", 0.2054, 0.6954, 0.6951], ["Zr", 0.0821, 0.257, 0.819], ["Zn", 0.8785, 0.8448, 0.9311], ["O", 0.0469, 0.9436, 0.7254], ["O", 0.6991, 0.7397, 0.7253], ["Zr", 0.0253, 0.1709, 0.9304], ["N", 0.9129, 0.0649, 0.789], ["O", 0.4164, 0.214, 0.7197], ["O", 0.7143, 0.3747, 0.843], ["O", 0.26, 0.8714, 0.7246], ["Zr", 0.3164, 0.8461, 0.9353], ["N", 0.1601, 0.3405, 0.959], ["Zr", 0.1257, 0.7018, 0.8221], ["O", 0.6749, 0.3446, 0.6639], ["Zr", 0.8703, 0.8627, 0.6957], ["N", 0.5864, 0.4039, 0.7874], ["O", 0.2378, 0.7703, 0.7791], ["N", 0.6719, 0.8411, 0.6679], ["O", 0.0818, 0.4197, 0.7881], ["Zr", 0.5991, 0.2664, 0.7499], ["Zn", 0.7012, 0.8544, 0.8831], ["Zr", 0.6541, 0.0058, 0.6945], ["O", 0.7226, 0.8828, 0.8382], ["O", 0.3841, 0.2333, 0.8463], ["Zn", 0.9122, 0.4081, 0.7685], ["O", 0.8453, 0.5047, 0.9012], ["Zn", 0.215, 0.0016, 0.6967], ["O", 0.6646, 0.3462, 0.9606], ["Zr", 0.8431, 0.3334, 0.8785], ["O", 0.0645, 0.9119, 0.7854], ["N", 0.5682, 0.0589, 0.8399], ["Zr", 0.7077, 0.5325, 0.9302], ["Zr", 0.1488, 0.5007, 0.9359], ["O", 0.8434, 0.678, 0.9622], ["O", 0.0038, 0.501, 0.6667], ["N", 0.6908, 0.6883, 0.907], ["Zr", 0.5301, 0.2072, 0.8208], ["O", 0.1309, 0.2584, 0.7257], ["N", 0.5873, 0.8939, 0.7824], ["Zr", 0.5236, 0.7269, 0.8169], ["O", 0.0267, 0.862, 0.8984], ["O", 0.9998, 0.9978, 0.6633], ["Zn", 0.6886, 0.03, 0.9305], ["O", 0.431, 0.5797, 0.7813], ["O", 0.6667, 0.8416, 0.9621], ["Zn", 0.0923, 0.0985, 0.7606], ["O", 0.224, 0.8914, 0.8458], ["N", 0.3369, 0.679, 0.9591], ["O", 0.1736, 0.8352, 0.6646], ["N", 0.3491, 0.7226, 0.8372], ["O", 0.8359, 0.0339, 0.7163], ["N", 0.2283, 0.2741, 0.7839], ["Zr", 0.5016, 0.1868, 0.9302], ["O", 0.1547, 0.5126, 0.7201], ["O", 0.4196, 0.4985, 0.7257], ["N", 0.5224, 0.8587, 0.9043]]}, "structure_after_r2scan": {"lattice_angstrom": [[9.228, 5.328, 0.0], [-9.228, 5.328, 0.0], [0.0, 0.0, 43.705]], "sites_fractional": [["Si", 0.9979, 0.4979, 0.6275], ["Si", 0.1655, 0.8328, 0.628], ["Si", 0.9986, 0.9991, 0.6269], ["Si", 0.1633, 0.3313, 0.6281], ["Si", 0.3323, 0.664, 0.6276], ["Si", 0.3268, 0.1637, 0.6264], ["Si", 0.4955, 0.495, 0.6272], ["Si", 0.6659, 0.8312, 0.6288], ["Si", 0.4994, 0.9999, 0.6263], ["Si", 0.6652, 0.3326, 0.6257], ["Si", 0.8311, 0.6669, 0.6283], ["Si", 0.8313, 0.165, 0.6272], ["C", 0.1647, 0.6651, 0.6135], ["C", 0.3315, 0.9986, 0.613], ["C", 0.1633, 0.166, 0.6126], ["C", 0.3303, 0.4968, 0.6128], ["C", 0.4996, 0.8326, 0.6134], ["C", 0.4969, 0.33, 0.6127], ["C", 0.6641, 0.6641, 0.6136], ["C", 0.8312, 0.9985, 0.6133], ["C", 0.6662, 0.1663, 0.6124], ["C", 0.8327, 0.5007, 0.6135], ["C", 0.9987, 0.8319, 0.6133], ["C", 0.9976, 0.3322, 0.6134], ["Si", 0.1662, 0.6663, 0.5698], ["Si", 0.3328, 0.9995, 0.5695], ["Si", 0.166, 0.1668, 0.5694], ["Si", 0.3326, 0.4992, 0.5697], ["Si", 0.5002, 0.833, 0.5698], ["Si", 0.4992, 0.3327, 0.5694], ["Si", 0.6663, 0.6665, 0.57], ["Si", 0.8326, 0.9995, 0.5698], ["Si", 0.6668, 0.1665, 0.5692], ["Si", 0.8335, 0.5006, 0.5696], ["Si", 0.9996, 0.8328, 0.5698], ["Si", 0.9997, 0.3331, 0.5697], ["C", 0.1667, 0.5, 0.5551], ["C", 0.3333, 0.8333, 0.5551], ["C", 0.1667, 1.0, 0.5551], ["C", 0.3333, 0.3333, 0.5551], ["C", 0.5, 0.6667, 0.5551], ["C", 0.5, 0.1667, 0.5551], ["C", 0.6667, 0.5, 0.5551], ["C", 0.8333, 0.8333, 0.5551], ["C", 0.6667, 1.0, 0.5551], ["C", 0.8333, 0.3333, 0.5551], ["C", 0.0, 0.6667, 0.5551], ["C", 0.0, 0.1667, 0.5551], ["Si", 0.1667, 0.5, 0.5118], ["Si", 0.3333, 0.8333, 0.5118], ["Si", 0.1667, 1.0, 0.5118], ["Si", 0.3333, 0.3333, 0.5118], ["Si", 0.5, 0.6667, 0.5118], ["Si", 0.5, 0.1667, 0.5118], ["Si", 0.6667, 0.5, 0.5118], ["Si", 0.8333, 0.8333, 0.5118], ["Si", 0.6667, 1.0, 0.5118], ["Si", 0.8333, 0.3333, 0.5118], ["Si", 0.0, 0.6667, 0.5118], ["Si", 0.0, 0.1667, 0.5118], ["C", 0.1667, 0.6667, 0.4974], ["C", 0.3333, 0.0, 0.4974], ["C", 0.1667, 0.1667, 0.4974], ["C", 0.3333, 0.5, 0.4974], ["C", 0.5, 0.8333, 0.4974], ["C", 0.5, 0.3333, 0.4974], ["C", 0.6667, 0.6667, 0.4974], ["C", 0.8333, 0.0, 0.4974], ["C", 0.6667, 0.1667, 0.4974], ["C", 0.8333, 0.5, 0.4974], ["C", 0.0, 0.8333, 0.4974], ["C", 0.0, 0.3333, 0.4974], ["Si", 0.1667, 0.6667, 0.4542], ["Si", 0.3333, 0.0, 0.4542], ["Si", 0.1667, 0.1667, 0.4542], ["Si", 0.3333, 0.5, 0.4542], ["Si", 0.5, 0.8333, 0.4542], ["Si", 0.5, 0.3333, 0.4542], ["Si", 0.6667, 0.6667, 0.4542], ["Si", 0.8333, 0.0, 0.4542], ["Si", 0.6667, 0.1667, 0.4542], ["Si", 0.8333, 0.5, 0.4542], ["Si", 0.0, 0.8333, 0.4542], ["Si", 0.0, 0.3333, 0.4542], ["C", 1.0, 0.5, 0.4399], ["C", 0.1667, 0.8333, 0.4399], ["C", 0.0, 0.0, 0.4399], ["C", 0.1667, 0.3333, 0.4399], ["C", 0.3333, 0.6667, 0.4399], ["C", 0.3333, 0.1667, 0.4399], ["C", 0.5, 0.5, 0.4399], ["C", 0.6667, 0.8333, 0.4399], ["C", 0.5, 1.0, 0.4399], ["C", 0.6667, 0.3333, 0.4399], ["C", 0.8333, 0.6667, 0.4399], ["C", 0.8333, 0.1667, 0.4399], ["Si", 1.0, 0.5, 0.3966], ["Si", 0.1667, 0.8333, 0.3966], ["Si", 0.0, 0.0, 0.3966], ["Si", 0.1667, 0.3333, 0.3966], ["Si", 0.3333, 0.6667, 0.3966], ["Si", 0.3333, 0.1667, 0.3966], ["Si", 0.5, 0.5, 0.3966], ["Si", 0.6667, 0.8333, 0.3966], ["Si", 0.5, 1.0, 0.3966], ["Si", 0.6667, 0.3333, 0.3966], ["Si", 0.8333, 0.6667, 0.3966], ["Si", 0.8333, 0.1667, 0.3966], ["C", 0.1667, 0.6667, 0.3822], ["C", 0.3333, 0.0, 0.3822], ["C", 0.1667, 0.1667, 0.3822], ["C", 0.3333, 0.5, 0.3822], ["C", 0.5, 0.8333, 0.3822], ["C", 0.5, 0.3333, 0.3822], ["C", 0.6667, 0.6667, 0.3822], ["C", 0.8333, 0.0, 0.3822], ["C", 0.6667, 0.1667, 0.3822], ["C", 0.8333, 0.5, 0.3822], ["C", 0.0, 0.8333, 0.3822], ["C", 0.0, 0.3333, 0.3822], ["H", 0.1667, 0.6667, 0.3577], ["H", 0.3333, 0.0, 0.3577], ["H", 0.1667, 0.1667, 0.3577], ["H", 0.3333, 0.5, 0.3577], ["H", 0.5, 0.8333, 0.3577], ["H", 0.5, 0.3333, 0.3577], ["H", 0.6667, 0.6667, 0.3577], ["H", 0.8333, 0.0, 0.3577], ["H", 0.6667, 0.1667, 0.3577], ["H", 0.8333, 0.5, 0.3577], ["H", 0.0, 0.8333, 0.3577], ["H", 0.0, 0.3333, 0.3577], ["Si", 0.0002, 0.5007, 0.0007], ["Si", 0.1671, 0.8338, 0.0013], ["Si", 0.0021, 0.0005, 0.9995], ["Si", 0.1674, 0.3342, 0.9986], ["Si", 0.3335, 0.6671, 0.9994], ["Si", 0.3366, 0.1678, 0.9991], ["Si", 0.5047, 0.5027, 0.999], ["Si", 0.668, 0.8351, 0.0], ["Si", 0.5011, 0.002, 0.0], ["Si", 0.6677, 0.3355, 0.9993], ["Si", 0.8364, 0.6693, 0.0004], ["Si", 0.8375, 0.1663, 0.998], ["C", 0.1675, 0.667, 0.0148], ["C", 0.3352, 0.0013, 0.0145], ["C", 0.1689, 0.1675, 0.0132], ["C", 0.336, 0.5008, 0.0132], ["C", 0.5006, 0.8351, 0.0139], ["C", 0.5017, 0.3352, 0.0139], ["C", 0.6691, 0.6688, 0.0143], ["C", 0.8354, 0.0005, 0.0139], ["C", 0.6697, 0.1683, 0.0126], ["C", 0.8334, 0.5008, 0.0141], ["C", 0.0014, 0.835, 0.0144], ["C", 0.0004, 0.3332, 0.014], ["Si", 0.1671, 0.6665, 0.0577], ["Si", 0.3338, 0.0003, 0.0576], ["Si", 0.1671, 0.1669, 0.0569], ["Si", 0.3337, 0.4999, 0.0569], ["Si", 0.4997, 0.8335, 0.0573], ["Si", 0.5001, 0.3338, 0.0572], ["Si", 0.6669, 0.6669, 0.0574], ["Si", 0.8338, 0.0002, 0.0572], ["Si", 0.6675, 0.167, 0.0569], ["Si", 0.8329, 0.4998, 0.0575], ["Si", 0.9999, 0.8337, 0.0576], ["Si", 0.9998, 0.3328, 0.0571], ["C", 0.1667, 0.5, 0.0719], ["C", 0.3333, 0.8333, 0.0719], ["C", 0.1667, 1.0, 0.0719], ["C", 0.3333, 0.3333, 0.0719], ["C", 0.5, 0.6667, 0.0719], ["C", 0.5, 0.1667, 0.0719], ["C", 0.6667, 0.5, 0.0719], ["C", 0.8333, 0.8333, 0.0719], ["C", 0.6667, 1.0, 0.0719], ["C", 0.8333, 0.3333, 0.0719], ["C", 0.0, 0.6667, 0.0719], ["C", 0.0, 0.1667, 0.0719], ["Si", 0.1667, 0.5, 0.1152], ["Si", 0.3333, 0.8333, 0.1152], ["Si", 0.1667, 1.0, 0.1152], ["Si", 0.3333, 0.3333, 0.1152], ["Si", 0.5, 0.6667, 0.1152], ["Si", 0.5, 0.1667, 0.1152], ["Si", 0.6667, 0.5, 0.1152], ["Si", 0.8333, 0.8333, 0.1152], ["Si", 0.6667, 1.0, 0.1152], ["Si", 0.8333, 0.3333, 0.1152], ["Si", 0.0, 0.6667, 0.1152], ["Si", 0.0, 0.1667, 0.1152], ["C", 0.1667, 0.6667, 0.1296], ["C", 0.3333, 0.0, 0.1296], ["C", 0.1667, 0.1667, 0.1296], ["C", 0.3333, 0.5, 0.1296], ["C", 0.5, 0.8333, 0.1296], ["C", 0.5, 0.3333, 0.1296], ["C", 0.6667, 0.6667, 0.1296], ["C", 0.8333, 0.0, 0.1296], ["C", 0.6667, 0.1667, 0.1296], ["C", 0.8333, 0.5, 0.1296], ["C", 0.0, 0.8333, 0.1296], ["C", 0.0, 0.3333, 0.1296], ["Si", 0.1667, 0.6667, 0.1728], ["Si", 0.3333, 0.0, 0.1728], ["Si", 0.1667, 0.1667, 0.1728], ["Si", 0.3333, 0.5, 0.1728], ["Si", 0.5, 0.8333, 0.1728], ["Si", 0.5, 0.3333, 0.1728], ["Si", 0.6667, 0.6667, 0.1728], ["Si", 0.8333, 0.0, 0.1728], ["Si", 0.6667, 0.1667, 0.1728], ["Si", 0.8333, 0.5, 0.1728], ["Si", 0.0, 0.8333, 0.1728], ["Si", 0.0, 0.3333, 0.1728], ["C", 1.0, 0.5, 0.1871], ["C", 0.1667, 0.8333, 0.1871], ["C", 0.0, 0.0, 0.1871], ["C", 0.1667, 0.3333, 0.1871], ["C", 0.3333, 0.6667, 0.1871], ["C", 0.3333, 0.1667, 0.1871], ["C", 0.5, 0.5, 0.1871], ["C", 0.6667, 0.8333, 0.1871], ["C", 0.5, 1.0, 0.1871], ["C", 0.6667, 0.3333, 0.1871], ["C", 0.8333, 0.6667, 0.1871], ["C", 0.8333, 0.1667, 0.1871], ["Si", 1.0, 0.5, 0.2304], ["Si", 0.1667, 0.8333, 0.2304], ["Si", 0.0, 0.0, 0.2304], ["Si", 0.1667, 0.3333, 0.2304], ["Si", 0.3333, 0.6667, 0.2304], ["Si", 0.3333, 0.1667, 0.2304], ["Si", 0.5, 0.5, 0.2304], ["Si", 0.6667, 0.8333, 0.2304], ["Si", 0.5, 1.0, 0.2304], ["Si", 0.6667, 0.3333, 0.2304], ["Si", 0.8333, 0.6667, 0.2304], ["Si", 0.8333, 0.1667, 0.2304], ["C", 0.1667, 0.6667, 0.2449], ["C", 0.3333, 0.0, 0.2449], ["C", 0.1667, 0.1667, 0.2449], ["C", 0.3333, 0.5, 0.2449], ["C", 0.5, 0.8333, 0.2449], ["C", 0.5, 0.3333, 0.2449], ["C", 0.6667, 0.6667, 0.2449], ["C", 0.8333, 0.0, 0.2449], ["C", 0.6667, 0.1667, 0.2449], ["C", 0.8333, 0.5, 0.2449], ["C", 0.0, 0.8333, 0.2449], ["C", 0.0, 0.3333, 0.2449], ["H", 0.1667, 0.6667, 0.2694], ["H", 0.3333, 0.0, 0.2694], ["H", 0.1667, 0.1667, 0.2694], ["H", 0.3333, 0.5, 0.2694], ["H", 0.5, 0.8333, 0.2694], ["H", 0.5, 0.3333, 0.2694], ["H", 0.6667, 0.6667, 0.2694], ["H", 0.8333, 0.0, 0.2694], ["H", 0.6667, 0.1667, 0.2694], ["H", 0.8333, 0.5, 0.2694], ["H", 0.0, 0.8333, 0.2694], ["H", 0.0, 0.3333, 0.2694], ["O", 0.3386, 0.5134, 0.9031], ["O", 0.7171, 0.2134, 0.7863], ["O", 0.8273, 0.1631, 0.6654], ["Zr", 0.5113, 0.6755, 0.9322], ["O", 0.032, 0.5238, 0.8533], ["O", 0.0104, 0.3297, 0.9044], ["O", 0.3537, 0.1667, 0.9619], ["Zr", 0.8121, 0.468, 0.6977], ["N", 0.8356, 0.3212, 0.7236], ["O", 0.5382, 0.5242, 0.8423], ["O", 0.5238, 0.3536, 0.9069], ["O", 0.566, 0.0603, 0.7284], ["Zr", 0.0673, 0.7538, 0.7559], ["O", 0.6553, 0.4401, 0.7277], ["O", 0.1708, 0.8354, 0.964], ["O", 0.4357, 0.0687, 0.7791], ["O", 0.8314, 0.6702, 0.6665], ["N", 0.3329, 0.6602, 0.6667], ["O", 0.4856, 0.4867, 0.6647], ["Zr", 0.5942, 0.551, 0.7576], ["O", 0.0028, 0.0013, 0.9614], ["Zr", 0.3784, 0.3718, 0.8795], ["Zr", 0.4143, 0.8852, 0.8688], ["O", 0.5121, 0.0149, 0.6643], ["N", 0.3549, 0.0028, 0.9023], ["Zr", 0.9115, 0.8771, 0.8183], ["Zn", 0.3884, 0.349, 0.8088], ["O", 0.8509, 0.0031, 0.9082], ["O", 0.7213, 0.6846, 0.7934], ["Zn", 0.222, 0.5401, 0.8671], ["Zn", 0.7515, 0.9088, 0.7578], ["O", 0.1902, 0.6751, 0.9042], ["Zr", 0.7283, 0.0559, 0.8125], ["O", 0.5249, 0.5179, 0.9612], ["Zn", 0.4969, 0.178, 0.6826], ["O", 0.004, 0.5052, 0.9632], ["Zr", 0.9948, 0.2803, 0.7006], ["O", 0.0559, 0.044, 0.8428], ["Zn", 0.0077, 0.6679, 0.8874], ["O", 0.4947, 0.8032, 0.7202], ["O", 0.2324, 0.3732, 0.8466], ["Zr", 0.7211, 0.5263, 0.8244], ["Zr", 0.2291, 0.413, 0.758], ["O", 0.4971, 0.0058, 0.961], ["Zr", 0.1847, 0.0099, 0.8775], ["O", 0.944, 0.5776, 0.7849], ["Zr", 0.4907, 0.6495, 0.6921], ["O", 0.8856, 0.2069, 0.8414], ["O", 0.318, 0.1588, 0.6642], ["Zr", 0.4289, 0.8891, 0.7583], ["O", 0.9752, 0.6472, 0.7158], ["O", 0.8445, 0.1548, 0.9605], ["O", 0.2029, 0.1911, 0.8996], ["Zn", 0.3159, 0.3023, 0.6965], ["O", 0.1516, 0.3229, 0.6657], ["O", 0.6823, 0.1859, 0.9067], ["O", 0.9138, 0.6949, 0.8388], ["Zr", 0.178, 0.6665, 0.6931], ["Zr", 0.0728, 0.2312, 0.8191], ["Zn", 0.8783, 0.8375, 0.9314], ["O", 0.0477, 0.9267, 0.7272], ["O", 0.7135, 0.7308, 0.7292], ["Zr", 0.0267, 0.1627, 0.9306], ["N", 0.9017, 0.0338, 0.7894], ["O", 0.4002, 0.1807, 0.7197], ["O", 0.7028, 0.3484, 0.8438], ["O", 0.2513, 0.8337, 0.725], ["Zr", 0.311, 0.8359, 0.9358], ["N", 0.1563, 0.334, 0.9594], ["Zr", 0.1204, 0.6841, 0.8226], ["O", 0.6675, 0.3349, 0.6637], ["Zr", 0.873, 0.8495, 0.6958], ["N", 0.5761, 0.3786, 0.788], ["O", 0.2322, 0.7448, 0.7799], ["N", 0.6686, 0.8279, 0.669], ["O", 0.0717, 0.3898, 0.7876], ["Zr", 0.5904, 0.2408, 0.7505], ["Zn", 0.6979, 0.8441, 0.8841], ["Zr", 0.6551, 0.9961, 0.6951], ["O", 0.7135, 0.8586, 0.8393], ["O", 0.3758, 0.2093, 0.8471], ["Zn", 0.9044, 0.384, 0.7684], ["O", 0.8427, 0.4918, 0.9011], ["Zn", 0.2274, 0.9917, 0.7014], ["O", 0.6618, 0.3392, 0.9612], ["Zr", 0.8374, 0.3162, 0.8786], ["O", 0.0586, 0.8774, 0.7883], ["N", 0.5613, 0.0359, 0.8404], ["Zr", 0.7086, 0.5233, 0.9303], ["Zr", 0.1416, 0.4919, 0.9359], ["O", 0.8402, 0.6703, 0.9627], ["O", 0.9952, 0.4956, 0.6663], ["N", 0.6891, 0.6798, 0.9084], ["Zr", 0.5188, 0.1805, 0.8211], ["O", 0.1304, 0.2404, 0.7252], ["N", 0.578, 0.866, 0.784], ["Zr", 0.5141, 0.7013, 0.818], ["O", 0.0265, 0.8516, 0.8999], ["O", 0.9963, 0.9926, 0.6644], ["Zn", 0.6866, 0.0194, 0.9316], ["O", 0.4213, 0.5483, 0.783], ["O", 0.6607, 0.8332, 0.9625], ["Zn", 0.0821, 0.0717, 0.7611], ["O", 0.2142, 0.868, 0.8478], ["N", 0.3317, 0.6684, 0.9594], ["O", 0.1698, 0.8312, 0.6658], ["N", 0.3421, 0.701, 0.8383], ["O", 0.8386, 0.0259, 0.7162], ["N", 0.2181, 0.246, 0.7838], ["Zr", 0.4979, 0.1777, 0.931], ["O", 0.1449, 0.4933, 0.7205], ["O", 0.4169, 0.4839, 0.7257], ["N", 0.5191, 0.8477, 0.9053]]}, "definitions": "The barrier for holes is the channel's valence edge less the insulator's, and that for electrons is the insulator's conduction edge less the channel's. By our own rule, the glass's valence edge passes over one filled level for every 20 anions, which in oxides usually puts it 0.2 to 0.7 eV under the highest, and with nitrogen can put it further. Its conduction edge passes over up to as many empty levels that are spread over fewer than ten atoms.", "run_times": ["r²SCAN and HSE06 on the channel's crystal (8 atoms): 8 s on 16 vCPUs (Intel Xeon).", "melt, quench and vibrations of the glass with PET-MAD, 6 runs (109 atoms): 2,217 to 3,262 s each on 4 vCPUs (AMD EPYC).", "r²SCAN relaxation of the glass in the DFT code, 6 runs (109 atoms): 235 to 1,387 s each on 16 vCPUs (AMD EPYC, Intel Xeon).", "levels of the glass in the DFT code, once with HSE06 and twice with dielectric-dependent PBE0, 6 runs (109 atoms): 264 to 502 s each on 16 vCPUs (AMD EPYC, Intel Xeon).", "melt and quench of the insulator on the channel with PET-MAD, 10 runs (281 atoms): 1,092 to 2,116 s each on 16 vCPUs (AMD EPYC, Intel Xeon).", "r²SCAN relaxation of the stack in the DFT code, 10 runs (377 atoms): 192 to 466 s each on 16 vCPUs (AMD EPYC, Intel Xeon)."]}